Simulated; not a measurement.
{"formula": "C12H16N6NiO2S2", "space_group": "P-1", "property": "band gap", "method": {"name": "HSE06, without phonons or spin–orbit coupling", "program": "dft", "known_error": "In our tests on 44 magnetic insulators of 3d metals, HSE06 missed the measured gap, mostly an edge of absorption, by 0.7 eV on average, and was usually too wide."}, "notes": ["The least direct gap is taken within one spin.", "Excitations within a partly filled d shell can absorb light far below this gap.", "Coordinates of k are in the reciprocal axes of the conventional cell.", "The remaining notes are on the crystal's structure and ground state.", "r²SCAN+rVV10 can choose the wrong magnetic order, or give one to a crystal that really has none."], "caution": "The crystal's structure or ground state is in some doubt; see the notes after the results.", "structure": {"cell": {"a": 6.853, "b": 7.797, "c": 9.025, "alpha": 63.7, "beta": 68.02, "gamma": 81.92}, "sites": [["Ni", "1a", 0, 0, 0], ["C", "2i", 0.1313, 0.5974, 0.1777], ["C", "2i", 0.2099, 0.2632, 0.3682], ["C", "2i", 0.2111, 0.4173, 0.1947], ["C", "2i", 0.2203, 0.6994, 0.8805], ["C", "2i", 0.2926, 0.5187, 0.8976], ["C", "2i", 0.4277, 0.1962, 0.6965], ["O", "2i", 0.1279, 0.0209, 0.1677], ["N", "2i", 0.1354, 0.7365, 0.0224], ["N", "2i", 0.2567, 0.1368, 0.7926], ["N", "2i", 0.2874, 0.3788, 0.053], ["H", "2i", 0.0603, 0.6288, 0.2919], ["H", "2i", 0.0745, 0.1649, 0.4281], ["H", "2i", 0.1947, 0.9169, 0.242], ["H", "2i", 0.2021, 0.3222, 0.4593], ["H", "2i", 0.2205, 0.1353, 0.1122], ["H", "2i", 0.2255, 0.814, 0.7543], ["H", "2i", 0.3508, 0.1786, 0.351], ["H", "2i", 0.355, 0.4866, 0.7833], ["S", "2i", 0.3364, 0.719, 0.4386]], "relaxed_in": "r²SCAN+rVV10", "starting_structure": "a measured one from the Crystallography Open Database"}, "values": {"band_gap_eV": 3.22, "gap_type": "between opposite spins", "valence_top_at": "zone-boundary point k = (0.5, 0, 0)", "conduction_bottom_at": "zone-boundary point k = (0.5, 0.5, 0.5)", "least_direct_gap_eV": 3.29, "least_direct_gap_at": "zone-boundary point k = (0.5, 0.5, 0.5)"}, "ground_state": {"method": "r²SCAN+rVV10", "program": "dft", "energy_above_hull_meV_per_atom": 201, "band_gap_eV": 2.2, "magnetic_order": "ferromagnetic", "kind_of_order_is_decided_in_this_method": false}, "notes_on_the_results": {"notes": ["The valence top is in the minority spin, and the conduction bottom in the other.", "The remaining notes are on the crystal's structure and ground state.", "Its volume ends 7% smaller than in the measured structure from which it began. The calculation leaves out thermal and zero-point expansion.", "The magnetic order is undecided, since the lowest states are too close to rank with confidence."]}, "run_times": {"this_property": ["HSE06 single point with band energies (39 atoms, 3×3×3 k-mesh, bands at 8 k-points, spin-polarised): 65 s on 16 vCPUs (AMD EPYC)."]}}